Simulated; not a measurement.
{"material": "amorphous Si₉₀C₁₀ at 2.368 g/cm³", "nominal_atomic_percent": {"C": 10.0, "Si": 90.0}, "how_its_cells_were_made": "Learned potentials (NEPs) cooled 6 melts of about 100 atoms (starting temperature 2600 to 3100 K) at 6 to 27 K/ps, at the stated density. Of several coolings of each, the amorphous one of lowest energy was annealed by the learned potential PET-MAD. The amorphous ones were 2 from NEP89 and 4 from the NEP fitted to PBEsol. VASP, in r²SCAN+rVV10 without spin, then relaxed each glass's atoms at 0 K. Springs hindered gas molecules from forming while it was hot. The density is an input. So fast a quench leaves far more dangling bonds than a real film has, and the composition may really crystallise or unmix.", "cell": "Number 1 of 6. One cell's values scatter about the glass's.", "atoms_in_the_cell": {"C": 10, "Si": 90}, "structure": {"method": "A learned potential's quench, last relaxed in r²SCAN+rVV10 by our DFT code.", "cubic_cell_side_angstrom": 12.291, "positions_angstrom": {"C": [[11.27, 1.2, 1.79], [5.32, 11.17, 9.01], [5.25, 11.88, 5.6], [12.26, 10.86, 5.78], [2.65, 11.6, 4.1], [4.07, 1.42, 7.8], [5.06, 10.29, 2.58], [1.55, 1.4, 6.09], [2.77, 10.98, 7.15], [4.36, 9.04, 5.24]], "Si": [[1.7, 10.95, 2.62], [1.1, 4.46, 4.73], [1.7, 11.76, 5.74], [11.73, 11.28, 7.55], [5.78, 8.5, 2.52], [0.05, 8.93, 5.57], [7.52, 6.7, 11.71], [9.47, 6.0, 0.68], [2.27, 7.32, 2.65], [9.31, 7.08, 4.39], [8.74, 4.8, 4.0], [10.08, 3.03, 4.82], [10.42, 7.78, 6.48], [3.66, 10.59, 1.27], [10.7, 0.85, 10.26], [3.29, 2.19, 6.32], [2.62, 3.57, 0.46], [1.67, 11.61, 8.59], [11.36, 1.36, 3.68], [4.92, 0.2, 10.36], [6.87, 1.33, 9.72], [10.34, 5.58, 7.64], [7.19, 3.27, 6.77], [0.2, 8.57, 9.48], [6.92, 11.16, 6.22], [7.24, 8.91, 10.98], [8.97, 1.76, 6.44], [3.9, 6.29, 11.57], [5.59, 6.95, 0.73], [6.33, 11.49, 1.75], [6.66, 4.15, 4.68], [3.35, 9.14, 6.9], [0.57, 0.27, 1.2], [8.82, 4.07, 1.77], [1.43, 10.32, 10.43], [4.83, 7.97, 8.32], [5.55, 2.5, 8.2], [10.16, 2.91, 11.08], [7.8, 2.93, 11.13], [4.68, 0.22, 0.36], [8.7, 12.11, 5.12], [11.45, 8.85, 1.54], [12.09, 11.62, 11.49], [6.42, 2.33, 3.25], [11.6, 4.09, 6.2], [10.72, 1.05, 7.92], [4.85, 4.23, 9.58], [9.76, 0.08, 1.55], [2.78, 1.35, 1.14], [0.74, 8.96, 3.24], [3.73, 6.21, 9.24], [2.3, 7.57, 0.29], [0.35, 2.3, 7.33], [0.42, 4.36, 0.96], [7.92, 5.28, 7.89], [9.71, 11.42, 11.57], [2.79, 3.23, 10.42], [6.35, 8.93, 5.63], [8.73, 10.16, 9.7], [4.75, 4.69, 0.85], [1.36, 7.92, 7.35], [10.84, 2.9, 1.06], [3.02, 1.07, 3.42], [7.07, 4.94, 10.16], [4.99, 5.7, 5.3], [3.32, 9.44, 11.56], [1.97, 5.68, 7.81], [7.98, 10.15, 0.56], [4.25, 7.55, 4.04], [0.54, 5.71, 2.84], [0.09, 7.79, 11.78], [3.07, 4.57, 6.06], [4.92, 1.32, 4.77], [5.18, 9.52, 9.96], [11.46, 5.71, 11.77], [11.2, 4.64, 9.74], [6.65, 3.21, 0.99], [1.17, 2.13, 4.36], [10.89, 11.42, 4.51], [10.74, 6.88, 2.53], [7.89, 0.54, 2.99], [10.53, 9.39, 8.38], [1.02, 3.88, 8.98], [6.36, 6.9, 6.89], [3.03, 1.15, 9.38], [9.75, 10.18, 2.53], [7.85, 8.78, 3.66], [7.15, 11.56, 8.58], [4.39, 11.88, 7.37], [4.33, 10.71, 4.35]]}}, "density": {"method": "It's an input.", "g_per_cm3": 2.37}, "pressure": {"method": "The static pressure at that density, in r²SCAN+rVV10 by our DFT code.", "known_error": "It was within 1.5 GPa of VASP's in 19 films. It depends on the quench, and isn't a prediction of a deposited film's stress.", "gpa": -1.6}, "thermal_conductivity": {"method": "Calculated by the harmonic theory of Allen and Feldman, in r²SCAN+rVV10 without spin, by our plane-wave PAW DFT code. That relaxed the cell's atoms again at its volume, to 0.003 eV/Å, and found its force constants by perturbation theory, at 500 eV and the k-point (¼, ¼, ¼). They were interpolated to 4×4×4 wavevectors, with the long-ranged forces of the Born charges. A mode's diffusivity sums its couplings to the others by the heat flux, and we gave that sum's delta function a Gaussian's standard deviation of 1.2 meV, which is four spacings of the lower half of the modes. The modes have Bose–Einstein statistics, and the structure is frozen at every temperature. Anharmonicity, the long free paths of sound waves, any electrons' heat and a film's interfaces are left out.", "known_error": "It failed its check, and can read far too low. For 17 films of silicon nitride, silicon and carbon at room temperature, it gave a median 0.7 of the measured value, and 0.4 to 1.0 for eight in ten. It told them apart no better than one constant does. Hydrogenated silicon came out at a third of the measured value, and a bulk diamond-like carbon at under a tenth. Three carbon films read 0.8 to 1.5 at room temperature, and 0.4 to 0.9 at 100 K.", "cautions": ["Some of these results are doubtful; see the notes after them."], "at_300_k_w_per_m_k": 0.78, "along_x_y_and_z_at_300_k_w_per_m_k": [0.791, 0.717, 0.833], "by_temperature_w_per_m_k": {"100 K": 0.451, "150 K": 0.605, "200 K": 0.694, "250 K": 0.747, "300 K": 0.78, "400 K": 0.817, "500 K": 0.836, "600 K": 0.846}, "notes_on_the_results": {"cautions": ["In this cell, halving or doubling the Gaussian changes the value at 300 K by 12%.", "In this cell, halving or doubling the Gaussian changes the value at 100 K by 20%."]}}, "dielectric_response": {"method": "Perturbation theory in r²SCAN+rVV10 by our DFT code, on a shifted 2×2×2 mesh, with the ions' part from the harmonic modes at Γ. One soft mode can dominate that part in a cell.", "known_error": "These weren't checked against measurements, and defect levels in a quenched cell's gap can inflate them. In 16 cells the electronic constant was a median 7% above that of a method in VASP, and the static one 11%.", "electronic_dielectric_constant": 17.9, "static_dielectric_constant": 19.3, "mean_born_charges_e": {"C": -3.24, "Si": 0.36}}, "run_times": ["r²SCAN+rVV10 relaxation, perturbation theory with a field and Allen–Feldman sums in our DFT code (100 atoms): 859 s on 16 vCPUs (AMD EPYC)."]}